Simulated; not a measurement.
{"formula": "GeTe2O6", "space_group": "C2/c", "property": "spin–orbit splittings at the band edges", "method": {"name": "r²SCAN with spin–orbit coupling", "program": "dft", "known_error": "In our tests on 11 semiconductors with no atom heavier than tellurium, r²SCAN's split-off energies were typically 5% under the measured ones (in Carrier and Wei, arXiv:cond-mat/0403409), while its gaps are usually too narrow, and its spin splittings have had only one test against measurement (Sakano et al., arXiv:1205.3005)."}, "notes": ["The bands, and so the gap, were made self-consistent with spin–orbit coupling, with no atom moved.", "The crystal has an inversion, which with time reversal keeps every level twofold, so no band's spins are split.", "Coordinates of k are in the reciprocal axes of the conventional cell.", "The remaining notes are on the crystal's structure and ground state.", "The gap in r²SCAN is typically 20 to 30% too narrow, by our tests."], "structure": {"cell": {"a": 10.451, "b": 9.842, "c": 9.033, "beta": 124.97}, "sites": [["Ge", "4e", 0, 0.1969, 0.25], ["Te", "8f", 0.1618, 0.4714, 0.5273], ["O", "8f", 0.0858, 0.4884, 0.6714], ["O", "8f", 0.0966, 0.2872, 0.4555], ["O", "8f", 0.1415, 0.1005, 0.2534]], "relaxed_in": "r²SCAN", "starting_structure": "a calculated one from the Alexandria database"}, "values": {"r²SCAN_gap_without_the_coupling_eV": 3.87, "r²SCAN_gap_with_the_coupling_eV": 3.78, "valence_top_at": "zone-boundary point k = (0, 1, 0)", "conduction_bottom_at": "near k = (0.47, 0.01, −0.21)", "valence_spin_splitting_meV": 0, "valence_spin_splitting_coefficient_α_eV_Å": 0, "conduction_spin_splitting_meV": 0, "conduction_spin_splitting_coefficient_α_eV_Å": 0}, "ground_state": {"method": "r²SCAN", "program": "dft", "energy_above_hull_meV_per_atom": 106, "magnetic_order": "none"}, "notes_on_the_results": {"notes": ["Without the coupling, neither edge is a threefold level that lies clear of the other bands, so no split-off energy is given.", "The remaining notes are on the crystal's structure and ground state.", "The crystal lies 106 meV per atom above another structure of this formula, a measured one (COD 2017124) in space group P2_1/c."]}, "run_times": {"this_property": ["r²SCAN+SOC single point with band energies (18 atoms, 32 k-points, with a search for the band edges over many further k-points): 29 s on 16 vCPUs (AMD EPYC)."]}}